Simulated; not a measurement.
{"step": "MoO2Cl2* → MoOCl2* + O*", "covered_by": "O*, 9 in the cell, or 7.3 a nm²", "face": "tetragonal MoSi₂(112)", "about": "Part of a network of reactions for the thermal atomic layer deposition of MoSi2 on itself. The slab was cut from the crystal at rev-vdW-DF2's lattice (a = 3.215, c = 7.867 Å), and is 8.3 Å thick, with its lowest 57% of atoms held and Si outermost. In rev-vdW-DF2 it had the lowest surface energy of 19 endings of 9 low-index faces that aren't polar, each in its smallest cell, at chemical potentials midway between those of the film's equilibria with its two neighbouring solids. In rev-vdW-DF2's tests of this slab with Cl, CO and an adatom, a finer k-mesh than the energies' moved an energy of adsorption by up to 0.02 eV (1.8%), a wider cell (where the site was the same) by 0.03 eV (2.3%), and more held layers by 0.09 eV (7.4%), where the percentages are of those energies' mean size. Its outer atoms shift off their symmetric places, in patterns that lie within 0.02 eV a cell of one another. The film is taken to be this form of the crystal, though it may grow in another, or be amorphous.", "method": "Plane-wave PAW DFT in our DFT code. rev-vdW-DF2 made the structures and vibrations, from starts that learned potentials proposed, and r²SCAN+rVV10, optB88-vdW and RPBE are single points on those structures. optB88-vdW is close kin to rev-vdW-DF2, so their agreement shows little. RPBE has no dispersion, so it binds large fragments too weakly, to the slab and to each other. A star marks what is adsorbed. Energies are electronic, with no zero-point energy unless they say so. PET-MAD ran with D3 dispersion. The slab is Mo24Si60, with its lowest 48 atoms held, in a cell of 1.24 nm² by 25 Å, with a dipole correction. Its k-mesh is 2×2 shifted for structures and 3×3 for energies, which are extrapolated from a Gaussian smearing of 0.2 eV. Each energy had a search for lower electronic states. rev-vdW-DF2's also tested for a magnet, and the other methods have spin only where it found one. In a bond or a structure the slab's atoms are marked (s) and the layer's (l), and z is from the slab's highest atom under the layer alone. Atoms count as bonded within 1.22 times the sum of their covalent radii plus 0.1 Å, and hollows of different stacking aren't told apart. Wavenumbers are with the slab held still, so by the reduced mass the stretch of a bond to one of its atoms is too low, by up to about half where that atom is much the lighter. The layer is held still too, so the stretch of a heavy atom's bond to one of its light atoms can be several times too low. The layer's copies are spectators, and whatever the equation names is added to them. Every structure has that same count, which stay whole on the slab but are arranged anew, and its energy is taken against the layer alone, as its own search arranged it, which needn't be the lowest way. What is added can squeeze the spectators into the rest of a small cell, which can cost more than on a wide face at this coverage. Only a metal atom that is added, bare or in a complex, may bond to spectators, and not if one of its ligands is their like. Any other bond to one counts as another species, and so as another step. Whether such a layer would form, or last at a process's temperature, isn't tested here. Each reactant and product is at its lowest found, in a cell of its own with the whole layer. But MoO2Cl2* was sought by landing the free molecule, so a lower form may lie behind a barrier. A path may pass through such a form, and the values still count from the given one.", "the_layer_alone_in_rev-vdW-DF2": {"copies_by_their_bonds": {"O to 1 Mo and 2 Si": 5, "O to 2 Si": 4}, "it_rebuilds_the_face": "It moves atoms of the slab by up to about 1.4 Å."}, "search": "The learned potential PET-MAD began 18 scans and 40 guesses with the bonds half made, tried tops in 96 further arrangements of the spectators, and refined the lowest. A further search put DFT's top on the clean face among the spectators. DFT tried only the lowest few paths, and a lower one may exist. Moves between sites, of the spectators too, are taken to be faster than the step.", "known_errors": ["Against 15 barriers of small molecules on Ru, Rh, Ir and NiAl, derived from measurements (three are those of functionals that match molecular beams, one of them RPBE), the mean absolute error was 0.41 eV (46% of the mean size) in rev-vdW-DF2, 0.50 (55%) in r²SCAN+rVV10, 0.35 (39%) in optB88-vdW and 0.16 (18%) in RPBE. On average rev-vdW-DF2 put the 7 from the gas 0.56 eV (77%) too low, the 5 splittings on the surface 0.29 eV (31%) too low and the 3 recombinations 0.28 eV (22%) too high. In rev-vdW-DF2, 29 differences between them of over 0.2 eV (0.87 on average) were 58% off, and 86% had the right sign. So rev-vdW-DF2 missed our pass mark (0.2 eV and 25%, with differences under 50% off and 85% right in sign). RPBE met it. Trends between faces are barely tested. No measured case had a halogen, a precursor or a large ligand, or was on Mo or a silicide.", "In all 26 whole reactions that were checked against tabulated enthalpies (of metal halides, carbonyls and RuO₄), all four methods put the way from the gaseous precursor to the film too far uphill, by a mean 1.6 to 1.9 eV a molecule (47% to 57% of the mean size). Their spread doesn't show this error, and how it's shared among the steps is unknown.", "That check is of clean faces. Among spectators only two values were checked, water's binding among O on Ru and CO's barrier to burning among O on Rh (with 0.44 of a layer, against the measured 0.5), and the mean absolute error was 0.18 eV (20% of the mean size) in rev-vdW-DF2, 0.33 (37%) in r²SCAN+rVV10, 0.18 (21%) in optB88-vdW and 0.27 (30%) in RPBE. These are too few for a pass.", "A lower arrangement may exist. A fragment that is no step's reactant has seldom had such a start.", "Of 161 random states and tops on covered faces, a search twice as long from another seed found one lower by over 0.1 eV for 29 (18%), by 1.12 eV at most, and only a higher one for 25. It found one for 1 of the 2 that had none.", "In 14 random cases with no spin in the narrower cells, VASP's r²SCAN+rVV10 gave the saddles' heights over their two ends within 0.008 eV of this program's on average (1.0% of their mean size), and 0.04 eV at worst."], "outcome": "On the lowest proposed path DFT couldn't converge this step's saddle, so the barrier is only an estimate, which may be too high or too low. The top is no stationary point: DFT relaxed it with its reacting coordinates held where PET-MAD's path was highest, and with springs on any other bond within the adsorbate that was about to part. ", "top_above_the_free_molecule_eV": {"clean": {"rev-vdW-DF2": -2.57, "r²SCAN+rVV10": -3.07, "optB88-vdW": -2.55, "RPBE": -0.88}}, "entrance": "PET-MAD pressed the molecule through the layer onto the slab and lifted it off in several ways, and DFT relaxed only the highest point of the lowest one or two, with the height of its centre held and springs that keep its bonds from stretching far, which can raise it. A point whose layer then moved by over 0.8 Å is passed over, so the easiest way in may be lower. It lay 3.2 Å from the slab, and at -0.41 eV against the free molecule in rev-vdW-DF2. So no clear barrier over the gas was seen, but the potential may hide one further in. The layer moved by up to 0.3 Å in that relaxation, so a point further in may lie higher.", "in_rev-vdW-DF2": {"apart": {"MoO2Cl2*": "Mo to 2 Mo and 3 Si; Cl to 1 Si (×2); O to 1 Mo and 1 Si; O to 1 Si", "O*": "O to 2 Si"}, "at_the_top": {"bonds_to_the_slab_Å": {"Mo1–Si(s)": [2.26, 2.59], "Mo1–Mo(s)": [2.89], "Cl2–Si(s)": [2.32], "Cl3–Si(s)": [2.4], "O4–Si(s)": [1.68], "O4–Mo(s)": [2.25], "O5–Si(s)": [1.65, 1.71]}, "own_bonds_Å": {"Mo1–Cl2": 2.55, "Mo1–Cl3": 2.48, "Mo1–O4": 2.11}, "bader_charge_e": -3.54, "bader_charges_e": {"Mo1": 0.69, "Cl2": -0.64, "Cl3": -0.56, "O4": -1.4, "O5": -1.64}, "work_function_eV": {"the_layer_alone": 5.02, "with_it": 5.42}, "moment_of_the_cell_μB": 0.72, "wavenumbers_cm-1": "41 74 101 124 139 199 231 243 277 289 294 365 485 622 746", "to_the_nearest_spectators_Å": ["O5–O(l) 2.45", "O5–O(l) 2.52", "O5–O(l) 2.93"], "structure_Å": "Mo1 0.00 0.00 0.47; Cl2 -0.19 2.34 1.48; Cl3 1.87 -0.13 2.09; O4 -0.29 -2.03 -0.04; O5 -3.32 -0.52 1.07; Mo(s) 0.97 -1.48 -1.81; Si(s) 0.31 1.19 -1.43; Si(s) 2.50 0.16 -0.21; Si(s) -0.69 3.56 -0.42; Si(s) -1.51 -3.17 -0.25; Si(s) -4.09 -1.91 0.43; Si(s) -3.29 0.73 -0.01; O(l) -2.75 -2.88 0.75; O(l) -4.81 1.35 0.26; O(l) -5.35 -2.62 1.31"}}, "doubts": ["Some of these results are doubtful; see the notes after them."], "notes_on_the_results": {"doubts": ["MoO2Cl2*, with the layer, moves an atom of the slab by about 1.9 Å, so it doesn't simply lie on the face as that was cut.", "In rev-vdW-DF2 1 of 3 starts of MoO2Cl2* didn't stay as they were. The lowest of those became MoO2Cl* + Cl*, 0.33 eV below the given state, which may be short-lived.", "On PET-MAD 7 of 56 starts of MoO2Cl2* broke up, so it may split where it reaches the slab, as most of those starts put it in a ready hole in the layer. Its state is only the lowest that stayed whole.", "O*, with the layer, moves an atom of the slab by about 1.57 Å, so it doesn't simply lie on the face as that was cut.", "The top, with the layer, moves an atom of the slab by about 2.01 Å, so it doesn't simply lie on the face as that was cut."]}, "run_times": ["a search for a fragment's layers with the learned potential PET-MAD (105 atoms): 2,355 s on 16 vCPUs (AMD EPYC).", "anneals by molecular dynamics, and relaxations with a learned potential, and not DFT (93 atoms): 99 s on one shared H100.", "relaxations with a learned potential, and not DFT (93 atoms): 1 s on one shared H100.", "rev-vdW-DF2 relaxation of a slab in our DFT code, 5 runs (93 atoms): 51 to 79 s each on 16 vCPUs (AMD EPYC).", "rev-vdW-DF2 single point on a slab in our DFT code, with a search for lower electronic states, 3 runs (93 to 98 atoms): 22 to 253 s each on 16 vCPUs (AMD EPYC).", "a search for a fragment's poses with the learned potential PET-MAD (89 atoms): 1,492 s on 16 vCPUs (AMD EPYC).", "a search for a step's saddles with the learned potential PET-MAD, 3 runs (89 to 98 atoms): 1,175 to 3,261 s each on 16 vCPUs (AMD EPYC, Intel Xeon).", "a search for a fragment's poses among spectators with the learned potential PET-MAD (98 atoms): 748 s on 16 vCPUs (AMD EPYC).", "rev-vdW-DF2 search for a saddle and its ends in our DFT code, with the learned potential PET-MAD choosing the steps, 2 runs (98 atoms): 298 to 1,294 s each on 16 vCPUs (AMD EPYC).", "r²SCAN+rVV10 single point on a slab in our DFT code, with a search for lower electronic states, 2 runs (93 to 98 atoms): 140 to 306 s each on 16 vCPUs (AMD EPYC).", "optB88-vdW single point on a slab in our DFT code, with a search for lower electronic states, 2 runs (93 to 98 atoms): 36 to 201 s each on 16 vCPUs (AMD EPYC).", "RPBE single point on a slab in our DFT code, with a search for lower electronic states, 2 runs (93 to 98 atoms): 26 to 369 s each on 16 vCPUs (AMD EPYC, Intel Xeon).", "rev-vdW-DF2 force constants of an adsorbate by finite differences in our DFT code (98 atoms): 808 s on 16 vCPUs (AMD EPYC)."]}